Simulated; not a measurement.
{"series": "Permittivity and gap: Ruddlesden–Popper Sr₄M₃O₁₀, as a (001) film at −2% biaxial strain", "what_changes": "M", "about": "These values are gathered from the members' own records, and the series may have further members that aren't given here. A pair of members is compared in the methods that have both. The methods disagree on it if two put it in opposite orders, each by more than any stated margin, and it's otherwise too close to tell if one is within that margin. Signs are counted likewise. A percentage is null where the mean size is within the margin. Agreement between methods doesn't show that they're right.", "quantities": [{"quantity": "1000 over the static permittivity normal to the film", "methods_and_checks": [{"for": ["Hf", "Zr"], "about": "DFT in VASP at 0 K, in small ordered cells, from structures that the learned potential PET-MAD proposed. Each functional has its own relaxations. A ferroelectric cell's permittivity is that of one frozen domain. So a dopant or strain that makes it more polar can lower it here, and yet raise it at room temperature, by bringing the Curie point nearer. No such permittivity has a check against measurements. Of the checks against measurements that bear on such cells, r²SCAN+rVV10 passed 2 and missed 1, as the members' records say."}, {"for": ["Ti"], "about": "DFT in VASP at 0 K, in small ordered cells, from structures that the learned potential PET-MAD proposed. Each functional has its own relaxations. A ferroelectric cell's permittivity is that of one frozen domain. So a dopant or strain that makes it more polar can lower it here, and yet raise it at room temperature, by bringing the Curie point nearer. No such permittivity has a check against measurements. Of the checks against measurements that bear on such cells, r²SCAN+rVV10 passed 2 and missed 3, as the members' records say."}], "members": [{"member": "Hf", "note": "Its own record lists a doubt.", "r²SCAN+rVV10": 54.4, "PBEsol": 50.4, "LDA": 53.5}, {"member": "Ti", "r²SCAN+rVV10": 19.6, "PBEsol": 18.4, "LDA": 21.9}, {"member": "Zr", "note": "Its own record lists a doubt.", "r²SCAN+rVV10": 44.0, "PBEsol": 40.8, "LDA": 43.4}], "agreement": {"margin": 0.6, "all methods": {"on_each_member's_sign": {"agree": 3, "disagree": 0}, "on_each_pair's_order": {"agree": 3, "disagree": 0}}, "PBEsol against r²SCAN+rVV10": {"on_each_member's_sign": {"agree": 3, "disagree": 0}, "on_each_pair's_order": {"agree": 3, "disagree": 0}, "mean_difference": -2.8, "mean_absolute_difference_as_percent_of_the_mean_size": 7.1, "mean_absolute_difference_in_changes_between_members_as_percent_of_their_mean_size": 8.0}, "LDA against r²SCAN+rVV10": {"on_each_member's_sign": {"agree": 3, "disagree": 0}, "on_each_pair's_order": {"agree": 3, "disagree": 0}, "mean_difference": 0.267, "mean_absolute_difference_as_percent_of_the_mean_size": 3.2, "mean_absolute_difference_in_changes_between_members_as_percent_of_their_mean_size": 9.2}}}, {"quantity": "1000 over the mean static permittivity", "methods_and_checks": [{"for": ["Hf", "Zr"], "about": "DFT in VASP at 0 K, in small ordered cells, from structures that the learned potential PET-MAD proposed. Each functional has its own relaxations. A ferroelectric cell's permittivity is that of one frozen domain. So a dopant or strain that makes it more polar can lower it here, and yet raise it at room temperature, by bringing the Curie point nearer. No such permittivity has a check against measurements. Of the checks against measurements that bear on such cells, r²SCAN+rVV10 passed 2 and missed 1, as the members' records say."}, {"for": ["Ti"], "about": "DFT in VASP at 0 K, in small ordered cells, from structures that the learned potential PET-MAD proposed. Each functional has its own relaxations. A ferroelectric cell's permittivity is that of one frozen domain. So a dopant or strain that makes it more polar can lower it here, and yet raise it at room temperature, by bringing the Curie point nearer. No such permittivity has a check against measurements. Of the checks against measurements that bear on such cells, r²SCAN+rVV10 passed 2 and missed 3, as the members' records say."}], "members": [{"member": "Hf", "note": "Its own record lists a doubt.", "r²SCAN+rVV10": 39.2, "PBEsol": 36.4, "LDA": 37.9}, {"member": "Ti", "r²SCAN+rVV10": 14.3, "PBEsol": 12.2, "LDA": 15.5}, {"member": "Zr", "note": "Its own record lists a doubt.", "r²SCAN+rVV10": 35.4, "PBEsol": 33.5, "LDA": 35.6}], "agreement": {"margin": 0.5, "all methods": {"on_each_member's_sign": {"agree": 3, "disagree": 0}, "on_each_pair's_order": {"agree": 3, "disagree": 0}}, "PBEsol against r²SCAN+rVV10": {"on_each_member's_sign": {"agree": 3, "disagree": 0}, "on_each_pair's_order": {"agree": 3, "disagree": 0}, "mean_difference": -2.27, "mean_absolute_difference_as_percent_of_the_mean_size": 7.6, "mean_absolute_difference_in_changes_between_members_as_percent_of_their_mean_size": 3.6}, "LDA against r²SCAN+rVV10": {"on_each_member's_sign": {"agree": 3, "disagree": 0}, "on_each_pair's_order": {"agree": 3, "disagree": 0}, "mean_difference": 0.0333, "mean_absolute_difference_as_percent_of_the_mean_size": 3.0, "mean_absolute_difference_in_changes_between_members_as_percent_of_their_mean_size": 10.0}}}, {"quantity": "the permittivity between fields of ±1 MV/cm normal to the film", "methods_and_checks": [{"for": ["Hf", "Zr"], "about": "DFT in VASP at 0 K, in small ordered cells, from structures that the learned potential PET-MAD proposed. Each functional has its own relaxations. For such cells it has no check against measurements."}, {"for": ["Ti"], "about": "DFT in VASP at 0 K, in small ordered cells, from structures that the learned potential PET-MAD proposed. Each functional has its own relaxations. Of the checks against measurements that bear on such cells, r²SCAN+rVV10 passed none and missed 1, as the members' records say."}], "members": [{"member": "Hf", "note": "Its own record lists a doubt.", "r²SCAN+rVV10": 18.4, "PBEsol": 19.9, "LDA": 18.7}, {"member": "Ti", "r²SCAN+rVV10": 50.7, "PBEsol": 53.9, "LDA": 45.5}, {"member": "Zr", "note": "Its own record lists a doubt.", "r²SCAN+rVV10": 22.7, "PBEsol": 24.4, "LDA": 23.0}], "agreement": {"margin": 1.4, "all methods": {"on_each_member's_sign": {"agree": 3, "disagree": 0}, "on_each_pair's_order": {"agree": 3, "disagree": 0}}, "PBEsol against r²SCAN+rVV10": {"on_each_member's_sign": {"agree": 3, "disagree": 0}, "on_each_pair's_order": {"agree": 3, "disagree": 0}, "mean_difference": 2.13, "mean_absolute_difference_as_percent_of_the_mean_size": 7.0, "mean_absolute_difference_in_changes_between_members_as_percent_of_their_mean_size": 5.3}, "LDA against r²SCAN+rVV10": {"on_each_member's_sign": {"agree": 3, "disagree": 0}, "on_each_pair's_order": {"agree": 3, "disagree": 0}, "mean_difference": -1.53, "mean_absolute_difference_as_percent_of_the_mean_size": 6.3, "mean_absolute_difference_in_changes_between_members_as_percent_of_their_mean_size": 17.0}}}, {"quantity": "the gap, in eV", "methods_and_checks": ["DFT in VASP at 0 K, in small ordered cells, from structures that the learned potential PET-MAD proposed. Each functional has its own relaxations, but for the hybrids and any G₀W₀, which are on the r²SCAN+rVV10 structures. Of the checks against measurements that bear on such cells, HSE06 passed 1 and missed none, as the members' records say."], "members": [{"member": "Hf", "note": "Its own record lists a doubt.", "r²SCAN+rVV10": 4.82, "PBEsol": 4.21, "LDA": 4.16, "HSE06": 5.91, "dielectric-dependent hybrid": 6.48}, {"member": "Ti", "r²SCAN+rVV10": 2.47, "PBEsol": 2.09, "LDA": 2.12, "HSE06": 3.6, "dielectric-dependent hybrid": 3.65}, {"member": "Zr", "note": "Its own record lists a doubt.", "r²SCAN+rVV10": 4.4, "PBEsol": 3.84, "LDA": 3.83, "HSE06": 5.48, "dielectric-dependent hybrid": 5.99}], "agreement": {"margin": 0.02, "all methods": {"on_each_member's_sign": {"agree": 3, "disagree": 0}, "on_each_pair's_order": {"agree": 3, "disagree": 0}}, "PBEsol against r²SCAN+rVV10": {"on_each_member's_sign": {"agree": 3, "disagree": 0}, "on_each_pair's_order": {"agree": 3, "disagree": 0}, "mean_difference": -0.517, "mean_absolute_difference_as_percent_of_the_mean_size": 13.3, "mean_absolute_difference_in_changes_between_members_as_percent_of_their_mean_size": 9.8}, "LDA against r²SCAN+rVV10": {"on_each_member's_sign": {"agree": 3, "disagree": 0}, "on_each_pair's_order": {"agree": 3, "disagree": 0}, "mean_difference": -0.527, "mean_absolute_difference_as_percent_of_the_mean_size": 13.5, "mean_absolute_difference_in_changes_between_members_as_percent_of_their_mean_size": 13.2}, "HSE06 against r²SCAN+rVV10": {"on_each_member's_sign": {"agree": 3, "disagree": 0}, "on_each_pair's_order": {"agree": 3, "disagree": 0}, "mean_difference": 1.1, "mean_absolute_difference_as_percent_of_the_mean_size": 28.2, "mean_absolute_difference_in_changes_between_members_as_percent_of_their_mean_size": 2.1}, "dielectric-dependent hybrid against r²SCAN+rVV10": {"on_each_member's_sign": {"agree": 3, "disagree": 0}, "on_each_pair's_order": {"agree": 3, "disagree": 0}, "mean_difference": 1.48, "mean_absolute_difference_as_percent_of_the_mean_size": 37.9, "mean_absolute_difference_in_changes_between_members_as_percent_of_their_mean_size": 20.4}}}]}